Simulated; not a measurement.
{"formula": "CrNbS4", "space_group": "P2/m", "property": "plasma frequency and Fermi velocity", "method": {"name": "r²SCAN+rVV10", "program": "The DFT code and BoltzTraP2 26.3.1", "known_error": "In our tests on 28 metals, its plasma frequencies missed the measured ones by 13% in the median and were mostly too high, most of all in the magnets Fe and FeSn, at 1.7 and 2.6 times the measured."}, "notes": ["BoltzTraP2 interpolated the bands from 1769 irreducible k-points. The sums over the Fermi surface are at 300 K, without spin–orbit coupling. The plasma frequency is Drude's, unscreened. All electrons are taken to have one mean free path λ, which isn't calculated. Correlations that make electrons heavier are left out.", "These are the figures of the magnetic order that is given, and can change much with that order.", "The remaining notes are on the crystal's structure and ground state.", "r²SCAN+rVV10 can give a metal moments that are too large, or that the real one lacks, and can choose the wrong order."], "caution": "Some of these results are doubtful; see the notes after them.", "structure": {"cell": {"a": 5.793, "b": 3.43, "c": 6.242, "beta": 107.99}, "sites": [["Cr", "1a", 0, 0, 0], ["Nb", "1e", 0.5, 0.5, 0], ["S", "2m", 0.2465, 0, 0.7543], ["S", "2n", 0.2368, 0.5, 0.2369]], "relaxed_in": "r²SCAN+rVV10", "starting_structure": "a calculated one from the Alexandria database"}, "values": {"plasma_frequency_eV": 0.98, "rms_fermi_velocity_1e5_m_per_s": 2.56, "resistivity_times_mean_free_path_1e-16_ohm_m2": 142, "lowest_plasma_frequency_eV": 0.44, "highest_plasma_frequency_eV": 1.46, "resistivity_times_mean_free_path_along_best_axis_1e-16_ohm_m2": 72.9, "resistivity_times_mean_free_path_along_worst_axis_1e-16_ohm_m2": 568}, "ground_state": {"method": "r²SCAN+rVV10", "program": "dft", "energy_above_hull_meV_per_atom": 53, "magnetic_order": "antiferromagnetic"}, "notes_on_the_results": {"notes": ["The plasma frequency is 1.46 eV along b, 0.76 at 5° from the normal to the bc plane and 0.44 at 5° from c, with a root mean square of 0.98. On their own k-mesh, these sums have 0.11 states per eV and atom at the Fermi level.", "The resistivity times λ is 72.9 × 10⁻¹⁶ Ω m² along b, 180 at 2° from the normal to the bc plane and 568 at 2° from c, with a harmonic mean of 142.", "In this method it has few carriers, whose number rests on a slight overlap of the bands, so these figures are only rough.", "The remaining notes are on the crystal's structure and ground state.", "The ground state's bands, in r²SCAN+rVV10, touch or overlap only slightly, and that functional can close a real gap."]}, "run_times": {"this_property": ["r²SCAN+rVV10 single point with band energies, 9 runs (12 atoms, 384 k-points, spin-polarised): from 18 s (bands at 252 k-points) to 68 s (bands at 320 k-points) on 16 vCPUs, summing to 5.4 min.", "BoltzTraP2, band interpolation and Boltzmann transport, 4 runs (12 atoms, 10 bands): from 3 s (95 irreducible k-points) to 14 s (1,769 irreducible k-points) on 4 vCPUs (Intel Xeon), summing to 24 s.", "Together these used 88 vCPU-minutes."]}}